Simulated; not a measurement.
{"formula": "Cs2Zn3PuF12", "space_group": "C2/m", "property": "magnetic ground state among collinear orders", "method": {"name": "r²SCAN+U (U = 1 eV on Pu)", "program": "dft", "known_error": "Our tests don't give its error for the magnetic order of a compound of Np or Pu, and it can choose the wrong order, or give one to a crystal that really has none."}, "notes": ["The moments are spins alone, and a site's is that within a sphere whose radius is about 0.4 of its atom's shortest bond.", "The values with spin–orbit coupling rest on a further run, with no atom moved and the spins started along c. All the others leave it out. A small change in an actinide's spin doesn't show that the coupling matters little.", "The moments on plutonium are the spins alone, without the orbital moment, which opposes the spin and is usually as large or larger. The real moments on plutonium, and their order, may be quite different, or they may vanish."], "caution": "Some of these results are doubtful; see the notes after them.", "values": {"magnetic_order": "ferromagnetic", "kind_of_order_is_decided_in_this_method": false, "net_moment_μB_per_formula_unit": 4.0, "magnetisation_T": 0.15, "site_moments_μB": {"Pu": 3.52}, "with_spin_orbit": {"sizes_of_spin_moments_μB": {"Pu": 3.37}, "net_spin_moment_μB_per_formula_unit": 3.86}, "without_it_on_the_same_k_points": {"sizes_of_spin_moments_μB": {"Pu": 3.52}, "net_spin_moment_μB_per_formula_unit": 4.0}, "list_of_orders": [{"order": "spins opposed in none of the Pu–Pu pairs at 7.47 Å, none at 7.49 Å and all at 7.66 Å", "energy_meV_per_magnetic_atom": -0.2}, {"order": "spins opposed in none of the Pu–Pu pairs at 7.47 Å, all at 7.49 Å and all at 7.66 Å", "energy_meV_per_magnetic_atom": -0.1}, {"order": "spins opposed in all of the Pu–Pu pairs at 7.47 Å, half at 7.49 Å and none at 7.66 Å", "energy_meV_per_magnetic_atom": -0.1}, {"order": "spins opposed in all of the Pu–Pu pairs at 7.47 Å, half at 7.49 Å and all at 7.66 Å", "energy_meV_per_magnetic_atom": -0.1}, {"order": "parallel spins", "energy_meV_per_magnetic_atom": 0}]}, "structure": {"cell": {"a": 12.981, "b": 7.471, "c": 7.662, "beta": 123.69}, "sites": [["Cs", "4i", 0.3902, 0, 0.6977], ["Zn", "2a", 0, 0, 0], ["Zn", "4e", 0.25, 0.25, 0], ["Pu", "2c", 0, 0, 0.5], ["F", "4i", 0.0918, 0, 0.3331], ["F", "4i", 0.3062, 0, 0.0344], ["F", "8j", 0.1037, 0.1947, 0.0048], ["F", "8j", 0.1368, 0.2091, 0.6658]], "relaxed_in": "r²SCAN+U (U = 1 eV on Pu)", "starting_structure": "a calculated one from the Alexandria database"}, "ground_state": {"method": "r²SCAN+U", "program": "dft", "energy_above_hull_meV_per_atom": 36}, "notes_on_the_results": {"notes": ["By their coarse meshes of k-points, the list's energies can be several meV off.", "The crystal's relaxation began in space group R-3m with 18 atoms in the primitive cell, and didn't keep that symmetry.", "The magnetic order is undecided, since the lowest states are too close to rank with confidence. One of them has opposed spins and no net moment, and the values are for another. The spins lie 7.5 Å or more apart and hardly couple, so they would be paramagnetic at all but the lowest temperatures.", "This is the lowest state found from six collinear starts. The list's distances and energies, per Pu, are from rougher runs with fewer k-points, on the structure relaxed from parallel spins. With the full k-points, and relaxed only where that promised a gain, the best other state lies within 0.1 meV per Pu of it. The list leaves out further states, from 0.0 up.", "The electrons with a U may settle in several states, and this is the lowest that a search found in this cell. The orbitals with a U have less symmetry than the starting structure, and the atoms were free to follow. An order of f orbitals can distort a crystal far more here than it really does. A run that starts from free atoms' orbitals, with high parallel spins, ends instead in another insulating state. That lies 7 meV per atom above the lowest state that a search of the orbitals finds, with both on a starting guess that a learned potential had relaxed and DFT hadn't."]}}